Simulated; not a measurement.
{"formula": "Ni2B", "space_group": "I4/mcm", "property": "dilute substitutional solute", "of": {"solute": "O", "on_the_site_of": "B"}, "method": {"name": "r²SCAN supercell, relaxed in a fixed cell and corrected for its strain", "program": "dft", "known_error": "In pure non-magnetic metals, plain r²SCAN missed 22 measured heats of solution by 0.13 eV on average and up to 0.5, 32 changes of volume by 0.6 Å³ and up to 3.8, with transition metals' the worst, and 18 bindings with a vacancy by 0.07 eV and up to 0.2, and all three heats at saturation were 0.3 to 0.7 eV too high; no compound was checked."}, "notes": ["One atom of O took the place of one of B in a supercell of 96 atoms that repeats every 9.9 Å, and the atoms were relaxed in the fixed cell."], "caution": "The crystal's structure or ground state is in some doubt; see the notes after the results.", "structure": {"cell": {"a": 4.927, "c": 4.215}, "sites": [["Ni", "8h", 0.169, 0.669, 0], ["B", "4a", 0, 0, 0.25]], "relaxed_in": "r²SCAN", "starting_structure": "a measured one from the Crystallography Open Database"}, "values": {"replaces": "B", "heat_of_solution_from_its_element_eV": 1.25, "chemical_potential_of_the_replaced_atom_for_that_heat_from_its_element_eV": -0.66, "heat_of_solution_at_saturation_eV": 5.05, "change_of_volume_Å3_per_solute_atom": 4.0}, "ground_state": {"method": "r²SCAN", "program": "dft", "energy_above_hull_meV_per_atom": 0, "magnetic_order": "none"}, "notes_on_the_results": {"notes": ["Its heat of solution on B is 1.25 eV, counted from O₂ molecules. That is for the growth of the host that favours the solute most, with a chemical potential, counted from the element at 0 K, of −0.66 eV for B, in equilibrium with solid Ni₃B from the Materials Project. At saturation the heat on B is 5.05 eV, with chemical potentials, counted from the elements at 0 K, of −3.80 eV for O and −0.66 eV for B, in equilibrium with solid Ni₃B from the Materials Project and solid B₂O₃ from the Materials Project. The higher the heat at saturation, the less dissolves there. The other elements' sites weren't calculated, and may be cheaper.", "Relaxing moves the nearest atoms: 2 B by 0.22 Å outwards; 8 Ni by 0.05 Å outwards on average. The O ends 0.35 Å off the site, and as nearest neighbours has 8 Ni at 1.94 to 2.44 Å and 2 B at 2.36 Å. By the cell's stress and the host's bulk modulus, each atom of O would swell the crystal by 4.0 Å³, or 47% of a mean atom's volume. For the fixed cell's strain, 0.01 eV has been taken off its energy there. This state has no moments, and no run started with one on the solute.", "No site between the atoms was calculated. The cell was relaxed again after the O had been pushed 0.3 Å off its place, so that no symmetry could hold it. That lowered the cell's energy by 0.02 eV for the lone O on B, and the results above are for that form. A lower form may still have been missed. Zero-point motion and the entropy of vibrations are left out.", "The remaining notes are on the crystal's structure and ground state.", "Learned potentials relaxed some other structures of this formula and put them higher, and DFT didn't calculate them, so one may still be lower."]}, "run_times": {"this_property": ["Choice of a supercell: 6 s on 16 vCPUs (Intel Xeon).", "r²SCAN single point, 7 runs: from 26 s (6 atoms, 3,200 k-points) to 13 min (96 atoms, 200 k-points) on 16 vCPUs (AMD EPYC), summing to 28 min.", "r²SCAN relaxation in a fixed cell, 4 runs (96 atoms, 3×3×3 k-mesh): from 69 s (4 steps) to 4.3 min (6 steps) on 16 vCPUs (AMD EPYC), summing to 10 min.", "Together these used 10 vCPU-hours.", "Its runs, timed or not, include those on the perfect crystal, but not any shared ones behind its elements' energies and its competing phases."]}}